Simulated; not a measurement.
{"formula": "ZrWO4", "space_group": "I4_1/amd", "property": "infrared spectrum", "method": {"name": "r²SCAN+U (U = 3 eV on W), from the harmonic vibrations at Γ and the Born charges, with those charges from Berry phases, and with the electronic permittivity in HSE06", "program": "dft", "known_error": "In our tests of r²SCAN on 200 measured infrared and Raman lines of 41 crystals, half of the frequencies were within 1.6% and nine in ten within 7%, soft ones worst, but no intensity was compared with a measurement; none of those tests was on a magnet."}, "notes": ["Only a few kinds of bond are examined in naming a mode's motion, so it may also stretch others.", "The lines are at their harmonic, transverse frequencies. Stability away from Γ wasn't calculated. Intensities are areas, averaged over directions and for a mole of the formula as it's written. A relative one has the largest as 100, and is null where symmetry forbids the line. Brackets give the direction of the field that is absorbed. Only the main shares of the kinetic energy are given.", "The values leave out spin–orbit coupling.", "The remaining notes are on the crystal's structure and ground state.", "The gap in r²SCAN+U may be too narrow, but a U on Mo or W can also open a gap in a crystal that is really a metal.", "The magnetic orders were compared without spin–orbit coupling, which is strong on W, and can change which is lowest.", "r²SCAN+U can choose the wrong magnetic order, or give one to a crystal that really has none."], "caution": "Some of these results are doubtful; see the notes after them.", "structure": {"origin_choice": 2, "cell": {"a": 5.026, "c": 10.055}, "sites": [["Zr", "4a", 0, 0.75, 0.125], ["W", "4b", 0, 0.25, 0.375], ["O", "16f", 0.2561, 0, 0]], "relaxed_in": "r²SCAN+U (U = 3 eV on W)", "starting_structure": "a calculated one from the Alexandria database"}, "values": {"infrared_active_lines": 7, "strongest_line_cm-1": 326, "its_intensity_km_per_mol": 4002, "total_intensity_km_per_mol": 6462, "highest_polar_longitudinal_frequency_cm-1": 650, "lines": [{"frequency_cm-1": 88, "symmetry": "A2g", "relative_intensity": null, "raman_active": false, "kinetic_energy": "O 100%", "motion": "stretches W–O"}, {"frequency_cm-1": 145, "symmetry": "Eg", "relative_intensity": null, "raman_active": true, "kinetic_energy": "W 65%, Zr 35%"}, {"frequency_cm-1": 146, "symmetry": "A2u (∥ c)", "relative_intensity": 2, "raman_active": false, "kinetic_energy": "Zr 67%, W 33%"}, {"frequency_cm-1": 147, "symmetry": "B1g", "relative_intensity": null, "raman_active": true, "kinetic_energy": "W 67%, Zr 33%"}, {"frequency_cm-1": 184, "symmetry": "B1u", "relative_intensity": null, "raman_active": false, "kinetic_energy": "O 100%", "motion": "stretches W–O and Zr–O"}, {"frequency_cm-1": 186, "symmetry": "A2g", "relative_intensity": null, "raman_active": false, "kinetic_energy": "O 100%", "motion": "stretches Zr–O"}, {"frequency_cm-1": 235, "symmetry": "Eu (⊥ c)", "relative_intensity": 7, "raman_active": false, "kinetic_energy": "Zr 69%, W 31%"}, {"frequency_cm-1": 238, "symmetry": "Eg", "relative_intensity": null, "raman_active": true, "kinetic_energy": "Zr 65%, W 35%"}, {"frequency_cm-1": 313, "symmetry": "B1g", "relative_intensity": null, "raman_active": true, "kinetic_energy": "Zr 67%, W 33%"}, {"frequency_cm-1": 326, "symmetry": "Eu (⊥ c)", "relative_intensity": 100, "raman_active": false, "kinetic_energy": "O 81%, W 15%", "motion": "stretches W–O and Zr–O"}, {"frequency_cm-1": 327, "symmetry": "A2u (∥ c)", "relative_intensity": 52, "raman_active": false, "kinetic_energy": "O 81%", "motion": "stretches W–O and Zr–O"}, {"frequency_cm-1": 328, "symmetry": "B2g", "relative_intensity": null, "raman_active": true, "kinetic_energy": "O 100%", "motion": "stretches Zr–O and W–O"}, {"frequency_cm-1": 350, "symmetry": "A1u", "relative_intensity": null, "raman_active": false, "kinetic_energy": "O 100%", "motion": "stretches W–O and Zr–O"}, {"frequency_cm-1": 355, "symmetry": "Eu (⊥ c)", "relative_intensity": 1, "raman_active": false, "kinetic_energy": "O 100%", "motion": "stretches Zr–O and W–O"}, {"frequency_cm-1": 469, "symmetry": "Eg", "relative_intensity": null, "raman_active": true, "kinetic_energy": "O 100%", "motion": "stretches W–O"}, {"frequency_cm-1": 479, "symmetry": "Eu (⊥ c)", "relative_intensity": 0, "raman_active": false, "kinetic_energy": "O 100%", "motion": "stretches W–O"}, {"frequency_cm-1": 565, "symmetry": "Eg", "relative_intensity": null, "raman_active": true, "kinetic_energy": "O 100%", "motion": "stretches Zr–O"}, {"frequency_cm-1": 580, "symmetry": "B2g", "relative_intensity": null, "raman_active": true, "kinetic_energy": "O 100%", "motion": "stretches W–O and Zr–O"}, {"frequency_cm-1": 590, "symmetry": "A2u (∥ c)", "relative_intensity": 0, "raman_active": false, "kinetic_energy": "O 100%", "motion": "stretches Zr–O and W–O"}, {"frequency_cm-1": 595, "symmetry": "Eg", "relative_intensity": null, "raman_active": true, "kinetic_energy": "O 100%", "motion": "stretches W–O and Zr–O"}, {"frequency_cm-1": 606, "symmetry": "B1g", "relative_intensity": null, "raman_active": true, "kinetic_energy": "O 100%", "motion": "stretches W–O and Zr–O"}, {"frequency_cm-1": 668, "symmetry": "B2u", "relative_intensity": null, "raman_active": false, "kinetic_energy": "O 100%", "motion": "stretches W–O and Zr–O"}, {"frequency_cm-1": 684, "symmetry": "A1g", "relative_intensity": null, "raman_active": true, "kinetic_energy": "O 100%", "motion": "stretches W–O and Zr–O"}, {"frequency_cm-1": 688, "symmetry": "B2u", "relative_intensity": null, "raman_active": false, "kinetic_energy": "O 100%", "motion": "stretches Zr–O and W–O"}]}, "ground_state": {"method": "r²SCAN+U", "program": "dft", "energy_above_hull_meV_per_atom": 42, "magnetic_order": "ferromagnetic"}, "notes_on_the_results": {"notes": ["The field's k-mesh was a little too coarse. So HSE06's response is corrected by half of the change that PBEsol+U shows from that mesh to a converged one, since HSE06's electronic permittivity changed by about that share in our tests. Uncorrected, the mean electronic permittivity is 5.31. In our tests HSE06's electronic permittivity was 5% below the measured one in MnO, and 7 to 25% below PBEsol+U's in four oxides.", "By symmetry, the optical modes are A1g + 3B1g + 2B2g + 5Eg, seen in Raman spectra alone; 3A2u + 4Eu, seen in infrared spectra alone; and A1u + 2A2g + B1u + 2B2u, seen in neither.", "The Born charges, as means over directions and each element's atoms, are 5.67 for Zr, 4.84 for W and −2.63 for O.", "The remaining notes are on the crystal's structure and ground state.", "A U works against bonds between atoms of Mo or W, and favours moments in their place. In this crystal, atoms of Mo or W have moments, and their polyhedra share edges or faces. Not all such neighbours really bond. But if these do, their moments, their couplings and the gap may be false, and a form with shorter bonds may be more stable. An oxide may also seem much more stable than it is: of 36 with such moments, the U lowered the energy above the hull in 28, and by over 100 meV per atom in 11."]}, "run_times": {"this_property": ["r²SCAN+U finite-difference Γ-point phonons with their ground state (12 atoms, 75 k-points, spin-polarised): 79 s on 16 vCPUs (AMD EPYC).", "r²SCAN+U single point with Berry-phase polarisation, 5 runs (12 atoms, 5×5×5 k-mesh, spin-polarised): 30 to 72 s each on 4 vCPUs, summing to 3.7 min.", "r²SCAN+U single point with Berry-phase polarisation, 3 runs (12 atoms, 5×5×5 k-mesh, spin-polarised): 18 to 34 s each on 16 vCPUs, summing to 72 s.", "HSE06 single point (12 atoms, 16 k-points, spin-polarised): 17 s on 16 vCPUs (AMD EPYC).", "HSE06 DFPT permittivity and Born charges with their ground state (12 atoms, 16 k-points, spin-polarised): 2.9 min on 16 vCPUs (AMD EPYC).", "PBEsol+U single point, 5 runs (12 atoms, spin-polarised): from 3 s (36 k-points, light settings) to 9 s (288 k-points) on 4 vCPUs (Intel Xeon), summing to 32 s.", "PBEsol+U search for the lowest filling of the orbitals, 2 runs (12 atoms, 16 k-points, spin-polarised, light settings): 4 to 10 s each on 4 vCPUs (Intel Xeon).", "PBEsol+U single point with band energies, 4 runs (12 atoms, 288 k-points, spin-polarised): from 11 s (bands at 46 k-points) to 17 s (bands at 47 k-points) on 4 vCPUs, summing to 54 s.", "PBEsol+U DFPT permittivity and Born charges with their ground state (12 atoms, 16 k-points, spin-polarised): 51 s on 4 vCPUs (Intel Xeon Platinum 8175M).", "PBEsol+U DFPT permittivity and Born charges with their ground state (12 atoms, 75 k-points, 144-point k-mesh for the field's response in a reduced basis, 768-point k-mesh for the sum of the electric susceptibility, spin-polarised): 99 s on 16 vCPUs (AMD EPYC).", "Together these used 2.4 vCPU-hours."]}}